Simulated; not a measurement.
{"formula": "Y6IrSb2", "space_group": "P-62m", "property": "plasma frequency and Fermi velocity", "method": {"name": "r²SCAN+rVV10", "program": "The DFT code and BoltzTraP2 26.3.1", "known_error": "In our tests on 28 metals, its plasma frequencies missed the measured ones by 13% in the median and were mostly too high, most of all in the magnets Fe and FeSn, at 1.7 and 2.6 times the measured."}, "notes": ["BoltzTraP2 interpolated the bands from 90 irreducible k-points. The sums over the Fermi surface are at 300 K, without spin–orbit coupling. The plasma frequency is Drude's, unscreened. All electrons are taken to have one mean free path λ, which isn't calculated. Correlations that make electrons heavier are left out.", "These are the figures of the magnetic order that is given, and can change much with that order.", "The remaining notes are on the crystal's structure and ground state.", "r²SCAN+rVV10 can give a metal moments that are too large, or that the real one lacks, and can choose the wrong order."], "structure": {"cell": {"a": 8.234, "c": 4.145}, "sites": [["Y", "3f", 0.3994, 0, 0], ["Y", "3g", 0.7591, 0, 0.5], ["Ir", "1a", 0, 0, 0], ["Sb", "2d", "1/3", "2/3", 0.5]], "relaxed_in": "r²SCAN+rVV10", "starting_structure": "a calculated one from the Open Quantum Materials Database"}, "values": {"plasma_frequency_eV": 1.92, "rms_fermi_velocity_1e5_m_per_s": 3.0, "resistivity_times_mean_free_path_1e-16_ohm_m2": 42.7, "lowest_plasma_frequency_eV": 1.44, "highest_plasma_frequency_eV": 2.63, "resistivity_times_mean_free_path_along_best_axis_1e-16_ohm_m2": 24.9, "resistivity_times_mean_free_path_along_worst_axis_1e-16_ohm_m2": 66.4, "spin_polarisation_of_current_percent": 44}, "ground_state": {"method": "r²SCAN+rVV10", "program": "dft", "energy_above_hull_meV_per_atom": 19, "magnetic_order": "ferromagnetic"}, "notes_on_the_results": {"notes": ["The plasma frequency is 1.44 eV in the ab plane and 2.63 along c, with a root mean square of 1.92.", "The resistivity times λ is 66.4 × 10⁻¹⁶ Ω m² in the ab plane and 24.9 along c, with a harmonic mean of 42.7.", "The mean plasma frequency is 1.63 eV for the majority spin and 1.01 eV for the minority spin, which add in squares. In these sums the two spins have 0.24 and 0.19 states per eV and atom, with root-mean-square velocities of 3.41 and 2.38 × 10⁵ m/s. With one relaxation time, the current's spin polarisation is 44%, in favour of the majority spin."]}, "run_times": {"this_property": ["r²SCAN+rVV10 single point with band energies, 3 runs (9 atoms, 432 k-points, spin-polarised): from 22 s (bands at 42 k-points) to 46 s (bands at 320 k-points) on 16 vCPUs (AMD EPYC), summing to 1.7 min.", "BoltzTraP2, band interpolation and Boltzmann transport, 2 runs (9 atoms): 5 s (14 bands, 42 irreducible k-points) and 5 s (12 bands, 90 irreducible k-points) on 4 vCPUs (AMD EPYC).", "Together these used 28 vCPU-minutes."]}}